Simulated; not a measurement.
{"formula": "AuZn11In", "space_group": "C2/m", "property": "orbital make-up of the electronic states", "method": {"name": "r²SCAN, with Löwdin's projections of the states", "program": "our DFT code", "known_error": "In our tests on 61 crystals, our DFT code and VASP agreed within 0.05 eV on a centre and 1 point on a share nine times in ten, but another choice of orbitals often changes a share by 10 to 60% of itself, and typically moves a centre by 0.1 eV, or by 0.3 for an early metal's d and 0.7 for a metal's p."}, "notes": ["Our DFT code projects the states on free atoms' orbitals, made orthogonal by Löwdin's method, and our own script averages over energy, so counts and shares are approximate.", "A shell's centre is the mean energy of the middle 80% of its filled states, over all its element's atoms, and its marks are the means around their 10% and 90% points. Its count includes its share of the bonds, so a formally empty shell has one too.", "In our tests against measurement (in arXiv:1505.05245 and arXiv:2007.11150), r²SCAN put the d states of Zn and Cd 1.6 to 3.2 eV too high.", "Energies are from the Fermi level, and states are counted down to −12 eV, or −17 for Zn 3d, In 5s and In 5p. A shell may have gaps between its marks, so its centre is a mean and needn't be a level. Weight in a distant band can pull a mark far out, and the centre too.", "Densities of states are of both spins, and are converged to about 5%, except beside narrow peaks and in dips. Those at the Fermi level are averaged over about 0.1 eV, so beside a steep edge they take in its tail.", "These states are calculated without spin–orbit coupling, which would split Au 5d and In 5p."], "caution": "Some of these results are doubtful; see the notes after them.", "structure": {"cell": {"a": 5.107, "b": 13.213, "c": 6.485, "beta": 108.19}, "sites": [["Au", "2a", 0, 0, 0], ["Zn", "2b", 0, 0.5, 0], ["Zn", "4f", 0.25, 0.25, 0.5], ["Zn", "8j", 0.1127, 0.1158, 0.7189], ["Zn", "8j", 0.1529, 0.3211, 0.8562], ["In", "2d", 0, 0.5, 0.5]], "relaxed_in": "r²SCAN", "starting_structure": "a calculated one from the Alexandria database"}, "values": {"filled_shells": {"Au 5d": {"electrons_per_atom": 9.7, "centre_eV": -5.61, "lower_mark_eV": -7.7, "upper_mark_eV": -4.2}, "Zn 3d": {"electrons_per_atom": 10.0, "centre_eV": -7.91, "lower_mark_eV": -8.6, "upper_mark_eV": -7.3}, "In 5s": {"electrons_per_atom": 1.8, "centre_eV": -4.89, "lower_mark_eV": -8.5, "upper_mark_eV": -1.1}, "In 5p": {"electrons_per_atom": 2.9, "centre_eV": -3.53, "lower_mark_eV": -8.0, "upper_mark_eV": -0.9}}, "states_at_the_fermi_level_per_eV_per_atom": 0.28, "mean_states_per_eV_per_atom_in_ranges_from_the_fermi_level": {"−1.5 to 0 eV": 0.28, "−0.3 to 0 eV": 0.28, "0 to 0.3 eV": 0.27, "0 to 1.5 eV": 0.28}, "shares_at_the_fermi_level_percent": {"In 5p": 7, "In 5s": 3, "Zn 3d": 2, "Au 5d": 2, "the rest": 87}, "states_at_the_fermi_level_per_eV_per_atom_of_its_element": {"Au 5d": 0.059, "Zn 3d": 0.007, "In 5s": 0.11, "In 5p": 0.24}}, "ground_state": {"method": "r²SCAN", "program": "our DFT code", "energy_above_hull_meV_per_atom": 82, "magnetic_order": "none"}, "notes_on_the_results": {"notes": ["Within 1.5 eV of the Fermi level the density of states, per eV and atom and averaged over about 0.1 eV, is highest (0.30) at +1.30 eV. Within 1.5 eV of the Fermi level it is lowest (0.26) at +0.45 eV.", "The rest of the states lies in shells that aren't named, such as most elements' outer s, or in no orbital, as between the atoms. At the Fermi level it is so large that the named shells are a poor description. Most metals' empty p shells aren't projected on, so their neighbours' counts and shares take in part of that weight."]}, "run_times": {"this_property": ["Our DFT code, r²SCAN single point with density of states (13 atoms, 384 k-points, 2,475-point k-mesh for the density of states): 63 s on 16 vCPUs (AMD EPYC)."]}}